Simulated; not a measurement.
{"stack_from_the_bottom_up": "Mo(110) | Ir(111), with about 25% of the two first planes' atoms exchanged", "subject": "The electrical resistance and the adhesion of a join of two conductors whose first planes are mixed, as at the floor of a via in a chip's wiring.", "series": ["Joins of Mo(110) and Ir(111) (what changes is the share of the two first planes' atoms that have changed places)"], "method": {"structure": "Plane-wave PAW r²SCAN in our DFT code, at 0 K, with a smooth cutoff centred on 570 eV and no spin–orbit coupling. The slab has 145 atoms and 97 Å², with vacuum beyond it and a dipole correction. Its crystals share one plane lattice, at which each bulk was relaxed along the normal. Each lead's outer planes keep that bulk's spacing, and the upper ones move as one block. The rest was relaxed with 10 k-points in the plane and 0.2 eV of Gaussian smearing, without spin.", "search": "The learned potentials PET-MAD-XS and PET-MAD proposed forms, in 360 relaxations and short anneals. Those varied each crystal's translation and twin, and the number of each lead's atoms at its face (by whole formula units), which come from or go to its bulk. 2 of 2 independent searches ended within 0.01 J/m² of PET-MAD's lowest. r²SCAN relaxed 7 forms, and in the lowest 4 pairs of atoms were exchanged at random between the two first planes, of 14 and 15 atoms. That was done three times, and the lowest after relaxation is given. The mixing is imposed, and needn't be stable. The faces, their orientation and the repeat were chosen.", "resistance": "Landauer transmission at zero bias between two semi-infinite perfect crystals, from plane-wave PAW DFT in our DFT code, in r²SCAN, PBEsol, LAK (the meta-GGA of Lebeda, Aschebrock and Kümmel) and PBEsol+SOC (with spin–orbit coupling), all on one structure. The junction's potential comes from a slab of 290 atoms, with about 15 Å or more of each crystal, k-points that span 38 Å or more, a Gaussian smearing of 0.1 eV and no search for lower electronic states. Each crystal's potential comes from a bulk run of its own. The plane waves fade out smoothly around 570 eV in r²SCAN, 330 eV in PBEsol, 570 eV in LAK and 330 eV in PBEsol+SOC. The conductance per area, G, is averaged over the electrons' energies at 300 K, with the atoms at rest, and is summed over 50 inequivalent k-points in r²SCAN, on a fixed mesh of 12×8. With G₁ and G₂ the perfect crystals' ballistic conductances, the specific resistance is 1/G − (1/G₁ + 1/G₂)/2, a formula that takes the arriving electrons' directions to be randomised. 1 fΩ m² is 10⁻¹⁵ Ω m².", "adhesion": "The work of adhesion parts two materials. A bare lead is left with a perfect, pure face, for which any atoms come from or go to its bulk. So it includes the energy of unmixing. Each half keeps the stack's plane lattice, and was shaken and relaxed by r²SCAN, with no search for reconstructions. The energies are single points with 18 k-points and 0.15 eV of smearing, extrapolated to none, each with a search for lower electronic states, which tries other magnetic orders in r²SCAN only. PBEsol and RPBE use r²SCAN's structures, scaled evenly to their own mean volume of the two leads."}, "checks_and_errors": {"resistance": "This method missed its lab check. On sharp joins of 27 pairs of elemental metals, the main method differed from the resistances measured in cold, mostly sputtered multilayers by a factor of 1.8 on average, with 16 too high, and several off by over threefold. A magnet counted by a quarter of the sum of its two spins' resistances. Without the 4 pairs that mix most in those samples the mean factor was 1.6. Where two pairs' measurements differ by over 75%, it ordered them rightly 83% of the time. Through a layer of h-BN it was many orders of magnitude under the one measurement, whose transferred sheet may not have been in clean contact. We found no usable measurement for a conducting liner, a residue or a compound's join. As a second code, SIESTA with TBtrans repeated 88 of our smaller junctions in PBEsol, on the same structures and by the same formula. Of those, 53 had a liner or residue, and 81 were drawn at random. It gave no result on 2 more. It hadn't finished 2 more. Our DFT code's whole resistance differed from SIESTA's by a median 1.9%, and by at most 17%.", "adhesion": "Works of adhesion missed our lab check, on 12 similar pairs, nearly all with Cu. Clean cells at 0 K differed from the measurements, most of which were made hot, by 99% of their size on average (10 too high).", "our_tests_of_these_stacks": "In 12 stacks, longer leads with refined k-points moved the resistance by under 4%, but by 9% through graphene. In eight, denser k-points moved the work by under 1%. The other samples show how much the arrangement matters.", "limits": "Each arrangement is one small periodic patch. A small repeat has no widely spaced misfit dislocations, and fixes the crystals' orientation and strain."}, "layers_in_r²SCAN": {"lower Mo": {"crystal": "bcc", "surface_cells": 14, "principal_strains_in_the_plane_percent": [-0.1, -1.1], "strain_along_the_normal_percent": 0.5}, "upper Ir": {"crystal": "fcc", "surface_cells": 15, "principal_strains_in_the_plane_percent": [1.1, 0.1], "strain_along_the_normal_percent": -0.3, "least_angle_between_its_closest_rows_and_those_of_the_crystal_below_deg": 11}, "atoms_added_to_the_lower_and_the_upper_lead's_perfect_face": [0, 0]}, "resistance": {"by_method": {"r²SCAN": {"specific_resistance_fOhm_m2": 0.976, "conductance_per_fOhm_m2": 0.5991, "perfect_crystal's_ballistic_conductance_per_fOhm_m2": {"lower Mo": 1.17, "upper Ir": 1.89}, "percent_of_channels_reflected": {"lower Mo": 48.6, "upper Ir": 68.3}, "percent_that_must_reflect_for_want_of_a_channel_at_the_same_wavevector_of_this_cell": {"lower Mo": 0.0, "upper Ir": 38.0}, "change_in_the_resistance_on_every_other_k_point_percent": -1.7}, "PBEsol": {"specific_resistance_fOhm_m2": 0.931, "conductance_per_fOhm_m2": 0.622, "perfect_crystal's_ballistic_conductance_per_fOhm_m2": {"lower Mo": 1.21, "upper Ir": 1.91}, "percent_of_channels_reflected": {"lower Mo": 48.4, "upper Ir": 67.4}, "percent_that_must_reflect_for_want_of_a_channel_at_the_same_wavevector_of_this_cell": {"lower Mo": 0.0, "upper Ir": 37.0}, "change_in_the_resistance_on_every_other_k_point_percent": -1.3}, "LAK": {"specific_resistance_fOhm_m2": 1.05, "conductance_per_fOhm_m2": 0.5686, "perfect_crystal's_ballistic_conductance_per_fOhm_m2": {"lower Mo": 1.13, "upper Ir": 1.85}, "percent_of_channels_reflected": {"lower Mo": 49.6, "upper Ir": 69.3}, "percent_that_must_reflect_for_want_of_a_channel_at_the_same_wavevector_of_this_cell": {"lower Mo": 0.0, "upper Ir": 39.0}, "change_in_the_resistance_on_every_other_k_point_percent": -1.9}, "PBEsol+SOC": {"specific_resistance_fOhm_m2": 0.961, "conductance_per_fOhm_m2": 0.6021, "perfect_crystal's_ballistic_conductance_per_fOhm_m2": {"lower Mo": 1.18, "upper Ir": 1.8}, "percent_of_channels_reflected": {"lower Mo": 49.2, "upper Ir": 66.6}, "percent_that_must_reflect_for_want_of_a_channel_at_the_same_wavevector_of_this_cell": {"lower Mo": 0.0, "upper Ir": 34.0}, "change_in_the_resistance_on_every_other_k_point_percent": -1.0}}, "range_across_methods_as_percent_of_their_mean": 11.7, "what_it_adds_to_a_via_of_10_by_10_nm_in_r²SCAN_ohm": 9.76, "specific_resistance_if_the_join_scattered_every_electron_at_random_from_r²SCAN's_leads_fOhm_m2": 0.693}, "adhesion": {"lower Mo | upper Ir": {"work_of_adhesion_J_m2": {"r²SCAN": 5.59, "PBEsol": 5.78, "RPBE": 4.77}, "work_functions_of_the_parted_faces_in_r²SCAN_eV": {"lower half": 4.56, "upper half": 5.55}}}, "other_samples": [{"r²SCAN_energy_over_the_given_form_J_m2": 0.007, "r²SCAN_specific_resistance_fOhm_m2": 0.96}, {"r²SCAN_energy_over_the_given_form_J_m2": 0.019, "r²SCAN_specific_resistance_fOhm_m2": 0.973}], "with_copper_for_comparison": {"Cu(111) | Mo(110)": {"specific_resistance_fOhm_m2": {"r²SCAN": 1.46, "PBEsol": 1.39, "LAK": 1.53}, "work_of_adhesion_J_m2": {"r²SCAN": 3.58, "PBEsol": 3.82, "RPBE": 2.85}}, "Cu(111) | Ir(111)": {"specific_resistance_fOhm_m2": {"r²SCAN": 0.486, "PBEsol": 0.488, "LAK": 0.503, "PBEsol+SOC": 0.496}, "work_of_adhesion_J_m2": {"r²SCAN": 3.39, "PBEsol": 3.57, "RPBE": 2.62}}}, "bonds_and_charges_in_r²SCAN": {"lower Mo | upper Ir": {"pairs_of_the_two_materials": {"Mo-Ir": {"shortest_A": 2.43, "within_3.43_A": {"per_nm2": 96.8, "mean_A": 2.8}}}, "atoms_at_the_interface": {"lower Mo": {"Mo": {"atoms": 14, "mean_bader_charge_e": 0.61}}, "upper Ir": {"Ir": {"atoms": 15, "mean_bader_charge_e": -0.6}}}}, "the leads' deeper relaxed planes": {"lower Mo": {"Mo": {"atoms": 28, "mean_bader_charge_e": 0.07}}, "upper Ir": {"Ir": {"atoms": 30, "mean_bader_charge_e": -0.05}}}, "net_bader_charge_e_per_nm2": {"lower Mo": 10.6, "upper Ir": -10.6}}, "structure": {"about": "The relaxed slab. Its first 28 atoms and its next 30 are perfect crystal, which the lower and the upper lead continue.", "cell_A": [[8.1712, 0.0, 0.0], [1.4377, 11.8892, 0.0], [0.0, 0.0, 34.0]], "atoms_A": [["Mo", 6.042, 1.698, 8.74], ["Mo", 6.934, 4.246, 8.74], ["Mo", 7.825, 6.794, 8.74], ["Mo", 8.717, 9.341, 8.74], ["Mo", 0.0, 0.0, 8.74], ["Mo", 0.892, 2.548, 8.74], ["Mo", 1.783, 5.095, 8.74], ["Mo", 2.675, 7.643, 8.74], ["Mo", 3.567, 10.191, 8.74], ["Mo", 3.021, 0.849, 8.74], ["Mo", 3.913, 3.397, 8.74], ["Mo", 4.804, 5.945, 8.74], ["Mo", 5.696, 8.492, 8.74], ["Mo", 6.588, 11.04, 8.74], ["Mo", 7.552, 2.123, 6.5], ["Mo", 8.444, 4.671, 6.5], ["Mo", 1.165, 7.218, 6.5], ["Mo", 2.056, 9.766, 6.5], ["Mo", 1.51, 0.425, 6.5], ["Mo", 2.402, 2.972, 6.5], ["Mo", 3.294, 5.52, 6.5], ["Mo", 4.186, 8.068, 6.5], ["Mo", 5.077, 10.615, 6.5], ["Mo", 4.531, 1.274, 6.5], ["Mo", 5.423, 3.822, 6.5], ["Mo", 6.315, 6.369, 6.5], ["Mo", 7.207, 8.917, 6.5], ["Mo", 8.098, 11.465, 6.5], ["Ir", 8.071, 3.005, 24.404], ["Ir", 5.348, 3.005, 24.404], ["Ir", 2.624, 3.005, 24.404], ["Ir", 1.277, 5.383, 24.404], ["Ir", 6.725, 5.383, 24.404], ["Ir", 4.001, 5.383, 24.404], ["Ir", 2.654, 7.761, 24.404], ["Ir", 8.102, 7.761, 24.404], ["Ir", 5.378, 7.761, 24.404], ["Ir", 4.031, 10.139, 24.404], ["Ir", 1.307, 10.139, 24.404], ["Ir", 6.755, 10.139, 24.404], ["Ir", 3.971, 0.628, 24.404], ["Ir", 1.247, 0.628, 24.404], ["Ir", 6.694, 0.628, 24.404], ["Ir", 1.265, 3.801, 26.618], ["Ir", 6.712, 3.801, 26.618], ["Ir", 3.988, 3.801, 26.618], ["Ir", 2.642, 6.179, 26.618], ["Ir", 8.089, 6.179, 26.618], ["Ir", 5.365, 6.179, 26.618], ["Ir", 4.019, 8.557, 26.618], ["Ir", 1.295, 8.557, 26.618], ["Ir", 6.742, 8.557, 26.618], ["Ir", 5.396, 10.935, 26.618], ["Ir", 2.672, 10.935, 26.618], ["Ir", 8.119, 10.935, 26.618], ["Ir", 5.335, 1.423, 26.618], ["Ir", 2.611, 1.423, 26.618], ["Ir", 8.059, 1.423, 26.618], ["Mo", 8.189, 3.057, 17.844], ["Mo", 2.211, 3.089, 15.527], ["Mo", 3.988, 10.109, 17.791], ["Mo", 4.185, 8.103, 15.461], ["Mo", 5.186, 10.676, 15.503], ["Mo", 4.435, 1.361, 15.465], ["Mo", 4.074, 5.42, 17.683], ["Mo", 6.197, 6.442, 15.396], ["Mo", 7.206, 8.832, 15.516], ["Mo", 8.176, 11.293, 15.524], ["Mo", 7.51, 1.962, 15.561], ["Mo", 8.224, 4.586, 15.402], ["Mo", 5.378, 2.945, 17.81], ["Mo", 2.174, 9.705, 15.46], ["Mo", 3.08, 0.904, 13.197], ["Mo", 3.868, 3.455, 13.274], ["Mo", 4.837, 5.973, 13.162], ["Mo", 5.706, 8.526, 13.208], ["Mo", 6.599, 11.045, 13.264], ["Mo", 6.052, 1.711, 13.289], ["Mo", 6.91, 4.231, 13.119], ["Mo", 7.794, 6.775, 13.201], ["Mo", 8.748, 9.294, 13.268], ["Mo", 9.581, 11.86, 13.21], ["Mo", 0.87, 2.526, 13.22], ["Mo", 1.687, 5.091, 13.195], ["Mo", 2.685, 7.606, 13.231], ["Mo", 3.584, 10.193, 13.225], ["Mo", 4.54, 1.287, 10.992], ["Mo", 5.417, 3.82, 10.979], ["Mo", 6.315, 6.382, 10.937], ["Mo", 7.212, 8.918, 10.989], ["Mo", 8.094, 11.455, 10.996], ["Mo", 7.552, 2.104, 10.98], ["Mo", 8.436, 4.663, 10.957], ["Mo", 1.171, 7.224, 10.98], ["Mo", 2.062, 9.754, 10.996], ["Mo", 1.512, 0.418, 10.988], ["Mo", 2.388, 2.974, 10.981], ["Mo", 3.283, 5.516, 10.981], ["Mo", 4.194, 8.078, 10.977], ["Mo", 5.079, 10.631, 10.983], ["Ir", 3.91, 0.576, 17.82], ["Ir", 1.231, 0.644, 17.789], ["Ir", 6.65, 0.698, 17.782], ["Ir", 1.11, 7.08, 15.444], ["Ir", 2.705, 2.932, 17.902], ["Ir", 1.569, 0.382, 15.202], ["Ir", 6.754, 5.25, 17.679], ["Ir", 5.575, 3.868, 15.395], ["Ir", 1.381, 5.37, 17.555], ["Ir", 8.168, 7.749, 17.766], ["Ir", 5.483, 7.767, 17.728], ["Ir", 2.675, 7.811, 17.661], ["Ir", 1.284, 10.169, 17.791], ["Ir", 6.737, 10.188, 17.71], ["Ir", 3.342, 5.491, 15.211], ["Ir", 5.312, 1.41, 19.998], ["Ir", 2.6, 1.392, 20.037], ["Ir", 8.06, 1.418, 19.991], ["Ir", 6.727, 3.76, 19.96], ["Ir", 4.057, 3.848, 19.967], ["Ir", 1.3, 3.81, 19.991], ["Ir", 8.107, 6.151, 19.95], ["Ir", 5.375, 6.182, 19.933], ["Ir", 2.684, 6.168, 19.916], ["Ir", 1.288, 8.546, 19.974], ["Ir", 6.761, 8.551, 19.977], ["Ir", 4.033, 8.55, 19.935], ["Ir", 2.665, 10.929, 19.966], ["Ir", 8.1, 10.949, 20.029], ["Ir", 5.382, 10.89, 20.0], ["Ir", 6.702, 2.214, 22.216], ["Ir", 3.978, 2.2, 22.225], ["Ir", 1.255, 2.214, 22.215], ["Ir", 8.103, 4.602, 22.218], ["Ir", 5.36, 4.603, 22.221], ["Ir", 2.644, 4.614, 22.229], ["Ir", 1.287, 6.972, 22.212], ["Ir", 6.762, 6.968, 22.202], ["Ir", 4.015, 6.942, 22.207], ["Ir", 2.669, 9.333, 22.195], ["Ir", 8.119, 9.34, 22.206], ["Ir", 5.379, 9.331, 22.211], ["Ir", 4.038, 11.707, 22.224], ["Ir", 9.474, 11.71, 22.25], ["Ir", 6.771, 11.711, 22.258]]}, "run_times": ["r²SCAN relaxation of a bulk crystal, in our DFT code, 2 runs (1 atoms): 5 to 6 s each on 8 vCPUs (AMD EPYC).", "r²SCAN relaxation of the bulk crystals on their common plane lattice, in our DFT code (1 atoms): 53 s on 16 vCPUs (AMD EPYC).", "search for the stack's forms with the learned potentials PET-MAD-XS and PET-MAD, 2 runs (145 atoms): 658 to 772 s each on 16 vCPUs (AMD EPYC).", "r²SCAN relaxation of the stack, in our DFT code, 7 runs (144 to 146 atoms): 42 to 50 s each on one H200.", "r²SCAN single point of a strained bulk crystal, in our DFT code, 2 runs (1 atoms): 34 to 61 s each on 16 vCPUs (AMD EPYC).", "r²SCAN relaxation of the stack, in our DFT code, 3 runs (145 atoms): 1,252 to 5,021 s each on 32 vCPUs (AMD EPYC, Intel Xeon).", "r²SCAN single point, in our DFT code, 4 runs (75 to 145 atoms): 61 to 135 s each on one H100.", "r²SCAN relaxation of one of the parted halves, in our DFT code (70 atoms): 12 s on one H200.", "r²SCAN single point, in our DFT code (70 atoms): 46 s on one H200.", "PBEsol relaxation of a bulk crystal, in our DFT code, 2 runs (1 atoms): 5 to 7 s each on 8 vCPUs (AMD EPYC).", "PBEsol single point, in our DFT code (70 atoms): 27 s on one H200.", "RPBE relaxation of a bulk crystal, in our DFT code, 2 runs (1 atoms): 5 to 7 s each on 8 vCPUs (AMD EPYC).", "RPBE single point, in our DFT code (70 atoms): 29 s on one H200.", "r²SCAN relaxation of one of the parted halves, in our DFT code (75 atoms): 136 s on 16 vCPUs (AMD EPYC).", "r²SCAN single point, in our DFT code, in which at least one calculation stopped for want of memory: 870 s on 16 vCPUs (AMD EPYC).", "PBEsol single point, in our DFT code (75 atoms): 1,059 s on 16 vCPUs (AMD EPYC).", "RPBE single point, in our DFT code (75 atoms): 1,455 s on 16 vCPUs (Intel Xeon).", "PBEsol single point, in our DFT code (145 atoms): 74 s on one H100.", "RPBE single point, in our DFT code (145 atoms): 70 s on one H100.", "r²SCAN transmission in our DFT code, 3 runs (290 atoms): 220 to 243 s each on one H100.", "PBEsol transmission in our DFT code (290 atoms): 217 s on one H100.", "LAK transmission in our DFT code (290 atoms): 241 s on one H100.", "PBEsol+SOC transmission in our DFT code (290 atoms): 979 s on one H100."]}